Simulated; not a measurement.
{"material": "amorphous Sc₀.₇Sr₀.₃O₁.₃₅ on GaN", "family": "amorphous insulators on GaN and silicon carbide", "design": {"channel": "GaN", "host": "Sc", "guest": "Sr", "share": 0.3, "nitrogen": 0}, "what": "one periodic stack of amorphous Sc₀.₇Sr₀.₃O₁.₃₅ and GaN(0001), with two interfaces", "formula": "Ga120Sc32Sr14H18N120O71", "method": "Quenched from the melt with the learned potential PET-MAD, and partly relaxed in r²SCAN with the channel's inner planes held. The barriers use this stack's line-up, HSE06 edges for the channel, and dielectric-dependent PBE0 edges for the vibrating glass. The channel is two mirrored halves, whose backs are capped with hydrogen and face each other across a gap.", "check_against_measurements": {"summary": "Barriers for holes were compared with 18 photoemission values from three groups, mostly of simple oxides on GaN. A change of insulator within one group's values was 0.63 eV off, against 1.03 eV for predicting no change, but among the metal oxides alone it was hardly better than predicting no change. Barriers for electrons failed the same check (1.6 eV off, no better than no change), and oxynitrides, the interface's own dipole and the other properties are unchecked.", "properties": {"barrier for holes": {"bar": "missed, with an error in a change of 0.63 eV, where 0.5 was allowed and predicting no change gives 1.03", "least_change_taken_as_resolved": "0.65 eV"}}, "failed": {"barrier for electrons": "an error in a change of 1.63 eV, against a bar of 0.50 and 1.60 for predicting no change"}}, "known_limit": "Against 12 measured cases on GaN and SiC, ten of this method's conduction edges were within about 0.8 eV, as often high as low. MgO's was about 3 eV too low, and that of an oxide of Al and Ti 1.5 eV too high. So a change in the barrier for electrons between insulators was no better than predicting none.", "caveats": ["By our own rule, a cell is partly crystallised if its cations' strongest Bragg peak is over half a perfect crystal's. Glassy ones have 0.15 to 0.4 of it, and some lie between.", "The hybrid's gaps of these glasses can miss those of real films by about 2 eV either way. Silica's is 9.9 eV against a measured 8.9 (Afanas'ev and Stesmans, 2000), and MgO's barriers on GaN are 2.3 eV for holes and 0.1 for electrons, against a measured 1.2 and 2.8 (Supardan and colleagues, 2019)."], "quench_ps": 13.8, "partly_crystallised": false, "strongest_bragg_peak_of_the_cations": 0.25, "barriers_ev": {"electrons": 0.979, "holes": 1.39}, "r2scan_gap_at_one_k_point_ev": 2.417, "largest_force_left_ev_angstrom": 0.063, "structure_from_learned_potential": {"lattice_angstrom": [[9.567, 5.524, 0.0], [-9.567, 5.524, 0.0], [0.0, 0.0, 46.998]], "sites_fractional": [["Ga", 0.0059, 0.5046, 0.5972], ["Ga", 0.1704, 0.8369, 0.5977], ["Ga", 0.0013, 0.0054, 0.5973], ["Ga", 0.1693, 0.3361, 0.598], ["Ga", 0.335, 0.67, 0.5973], ["Ga", 0.3361, 0.1698, 0.5976], ["Ga", 0.5024, 0.5011, 0.5966], ["Ga", 0.6668, 0.8321, 0.5964], ["Ga", 0.5012, 0.0013, 0.5972], ["Ga", 0.6696, 0.3363, 0.5962], ["Ga", 0.8361, 0.6701, 0.5963], ["Ga", 0.8388, 0.1711, 0.5968], ["N", 0.1696, 0.6712, 0.5834], ["N", 0.3351, 0.0032, 0.5836], ["N", 0.1693, 0.17, 0.5839], ["N", 0.3353, 0.5024, 0.584], ["N", 0.5003, 0.8354, 0.5831], ["N", 0.5026, 0.3352, 0.583], ["N", 0.6684, 0.6662, 0.5827], ["N", 0.834, 0.0018, 0.5836], ["N", 0.6695, 0.1682, 0.5838], ["N", 0.8378, 0.5032, 0.5835], ["N", 0.0034, 0.8383, 0.584], ["N", 0.0049, 0.337, 0.5832], ["Ga", 0.1671, 0.6673, 0.5419], ["Ga", 0.3335, 0.0005, 0.542], ["Ga", 0.1672, 0.1673, 0.5422], ["Ga", 0.3333, 0.5002, 0.5421], ["Ga", 0.4998, 0.8335, 0.5418], ["Ga", 0.5002, 0.3335, 0.5417], ["Ga", 0.6668, 0.6664, 0.5415], ["Ga", 0.8335, 0.0002, 0.5419], ["Ga", 0.667, 0.1666, 0.542], ["Ga", 0.8342, 0.5004, 0.5418], ["Ga", 0.0008, 0.8342, 0.5421], ["Ga", 0.0009, 0.3339, 0.5418], ["N", 0.0, 0.5, 0.5281], ["N", 0.1667, 0.8333, 0.5281], ["N", 0.0, 0.0, 0.5281], ["N", 0.1667, 0.3333, 0.5281], ["N", 0.3333, 0.6667, 0.5281], ["N", 0.3333, 0.1667, 0.5281], ["N", 0.5, 0.5, 0.5281], ["N", 0.6667, 0.8333, 0.5281], ["N", 0.5, 0.0, 0.5281], ["N", 0.6667, 0.3333, 0.5281], ["N", 0.8333, 0.6667, 0.5281], ["N", 0.8333, 0.1667, 0.5281], ["Ga", 0.0, 0.5, 0.4865], ["Ga", 0.1667, 0.8333, 0.4865], ["Ga", 0.0, 0.0, 0.4865], ["Ga", 0.1667, 0.3333, 0.4865], ["Ga", 0.3333, 0.6667, 0.4865], ["Ga", 0.3333, 0.1667, 0.4865], ["Ga", 0.5, 0.5, 0.4865], ["Ga", 0.6667, 0.8333, 0.4865], ["Ga", 0.5, 0.0, 0.4865], ["Ga", 0.6667, 0.3333, 0.4865], ["Ga", 0.8333, 0.6667, 0.4865], ["Ga", 0.8333, 0.1667, 0.4865], ["N", 0.1667, 0.6667, 0.4728], ["N", 0.3333, 1.0, 0.4728], ["N", 0.1667, 0.1667, 0.4728], ["N", 0.3333, 0.5, 0.4728], ["N", 0.5, 0.8333, 0.4728], ["N", 0.5, 0.3333, 0.4728], ["N", 0.6667, 0.6667, 0.4728], ["N", 0.8333, 1.0, 0.4728], ["N", 0.6667, 0.1667, 0.4728], ["N", 0.8333, 0.5, 0.4728], ["N", 0.0, 0.8333, 0.4728], ["N", 1.0, 0.3333, 0.4728], ["Ga", 0.1667, 0.6667, 0.4312], ["Ga", 0.3333, 1.0, 0.4312], ["Ga", 0.1667, 0.1667, 0.4312], ["Ga", 0.3333, 0.5, 0.4312], ["Ga", 0.5, 0.8333, 0.4312], ["Ga", 0.5, 0.3333, 0.4312], ["Ga", 0.6667, 0.6667, 0.4312], ["Ga", 0.8333, 1.0, 0.4312], ["Ga", 0.6667, 0.1667, 0.4312], ["Ga", 0.8333, 0.5, 0.4312], ["Ga", 0.0, 0.8333, 0.4312], ["Ga", 1.0, 0.3333, 0.4312], ["N", 0.0, 0.5, 0.4176], ["N", 0.1667, 0.8333, 0.4176], ["N", 0.0, 0.0, 0.4176], ["N", 0.1667, 0.3333, 0.4176], ["N", 0.3333, 0.6667, 0.4176], ["N", 0.3333, 0.1667, 0.4176], ["N", 0.5, 0.5, 0.4176], ["N", 0.6667, 0.8333, 0.4176], ["N", 0.5, 0.0, 0.4176], ["N", 0.6667, 0.3333, 0.4176], ["N", 0.8333, 0.6667, 0.4176], ["N", 0.8333, 0.1667, 0.4176], ["Ga", 0.0, 0.5, 0.3759], ["Ga", 0.1667, 0.8333, 0.3759], ["Ga", 0.0, 0.0, 0.3759], ["Ga", 0.1667, 0.3333, 0.3759], ["Ga", 0.3333, 0.6667, 0.3759], ["Ga", 0.3333, 0.1667, 0.3759], ["Ga", 0.5, 0.5, 0.3759], ["Ga", 0.6667, 0.8333, 0.3759], ["Ga", 0.5, 0.0, 0.3759], ["Ga", 0.6667, 0.3333, 0.3759], ["Ga", 0.8333, 0.6667, 0.3759], ["Ga", 0.8333, 0.1667, 0.3759], ["N", 0.1667, 0.6667, 0.3623], ["N", 0.3333, 1.0, 0.3623], ["N", 0.1667, 0.1667, 0.3623], ["N", 0.3333, 0.5, 0.3623], ["N", 0.5, 0.8333, 0.3623], ["N", 0.5, 0.3333, 0.3623], ["N", 0.6667, 0.6667, 0.3623], ["N", 0.8333, 1.0, 0.3623], ["N", 0.6667, 0.1667, 0.3623], ["N", 0.8333, 0.5, 0.3623], ["N", 0.0, 0.8333, 0.3623], ["N", 1.0, 0.3333, 0.3623], ["H", 0.3333, 1.0, 0.3406], ["H", 0.1667, 0.1667, 0.3406], ["H", 0.3333, 0.5, 0.3406], ["H", 0.5, 0.8333, 0.3406], ["H", 0.6667, 0.6667, 0.3406], ["H", 0.6667, 0.1667, 0.3406], ["H", 0.8333, 0.5, 0.3406], ["H", 0.0, 0.8333, 0.3406], ["H", 1.0, 0.3333, 0.3406], ["Ga", 0.9982, 0.4984, 0.0017], ["Ga", 0.1641, 0.836, 0.0004], ["Ga", 0.0009, 0.9997, 0.9965], ["Ga", 0.1602, 0.3281, 0.0017], ["Ga", 0.3331, 0.6683, 0.0019], ["Ga", 0.3298, 0.1685, 0.9979], ["Ga", 0.4976, 0.5032, 0.9981], ["Ga", 0.6689, 0.8348, 0.0072], ["Ga", 0.4997, 0.0016, 0.9989], ["Ga", 0.6659, 0.3325, 0.9997], ["Ga", 0.8336, 0.6639, 0.9978], ["Ga", 0.8301, 0.1637, 0.9984], ["N", 0.1659, 0.6691, 0.0143], ["N", 0.3336, 0.0027, 0.013], ["N", 0.1638, 0.1627, 0.0137], ["N", 0.3301, 0.4989, 0.014], ["N", 0.5017, 0.8365, 0.0139], ["N", 0.4984, 0.3355, 0.0119], ["N", 0.667, 0.6658, 0.013], ["N", 0.8369, 0.0007, 0.0135], ["N", 0.6641, 0.1657, 0.0136], ["N", 0.8304, 0.4989, 0.014], ["N", 0.9956, 0.8326, 0.0127], ["N", 0.9941, 0.3293, 0.014], ["Ga", 0.1662, 0.6673, 0.0555], ["Ga", 0.3335, 0.0009, 0.0546], ["Ga", 0.1665, 0.1653, 0.0549], ["Ga", 0.3332, 0.4994, 0.0553], ["Ga", 0.499, 0.8343, 0.0561], ["Ga", 0.4994, 0.3331, 0.0542], ["Ga", 0.6669, 0.6643, 0.0554], ["Ga", 0.8367, 0.0025, 0.0555], ["Ga", 0.6666, 0.1668, 0.0548], ["Ga", 0.8327, 0.4999, 0.0552], ["Ga", 0.999, 0.8334, 0.0544], ["Ga", 0.9991, 0.3327, 0.0553], ["N", 0.0, 0.5, 0.0689], ["N", 0.1667, 0.8333, 0.0689], ["N", 0.0, 0.0, 0.0689], ["N", 0.1667, 0.3333, 0.0689], ["N", 0.3333, 0.6667, 0.0689], ["N", 0.3333, 0.1667, 0.0689], ["N", 0.5, 0.5, 0.0689], ["N", 0.6667, 0.8333, 0.0689], ["N", 0.5, 0.0, 0.0689], ["N", 0.6667, 0.3333, 0.0689], ["N", 0.8333, 0.6667, 0.0689], ["N", 0.8333, 0.1667, 0.0689], ["Ga", 0.0, 0.5, 0.1105], ["Ga", 0.1667, 0.8333, 0.1105], ["Ga", 0.0, 0.0, 0.1105], ["Ga", 0.1667, 0.3333, 0.1105], ["Ga", 0.3333, 0.6667, 0.1105], ["Ga", 0.3333, 0.1667, 0.1105], ["Ga", 0.5, 0.5, 0.1105], ["Ga", 0.6667, 0.8333, 0.1105], ["Ga", 0.5, 0.0, 0.1105], ["Ga", 0.6667, 0.3333, 0.1105], ["Ga", 0.8333, 0.6667, 0.1105], ["Ga", 0.8333, 0.1667, 0.1105], ["N", 0.1667, 0.6667, 0.1241], ["N", 0.3333, 1.0, 0.1241], ["N", 0.1667, 0.1667, 0.1241], ["N", 0.3333, 0.5, 0.1241], ["N", 0.5, 0.8333, 0.1241], ["N", 0.5, 0.3333, 0.1241], ["N", 0.6667, 0.6667, 0.1241], ["N", 0.8333, 1.0, 0.1241], ["N", 0.6667, 0.1667, 0.1241], ["N", 0.8333, 0.5, 0.1241], ["N", 0.0, 0.8333, 0.1241], ["N", 1.0, 0.3333, 0.1241], ["Ga", 0.1667, 0.6667, 0.1658], ["Ga", 0.3333, 1.0, 0.1658], ["Ga", 0.1667, 0.1667, 0.1658], ["Ga", 0.3333, 0.5, 0.1658], ["Ga", 0.5, 0.8333, 0.1658], ["Ga", 0.5, 0.3333, 0.1658], ["Ga", 0.6667, 0.6667, 0.1658], ["Ga", 0.8333, 1.0, 0.1658], ["Ga", 0.6667, 0.1667, 0.1658], ["Ga", 0.8333, 0.5, 0.1658], ["Ga", 0.0, 0.8333, 0.1658], ["Ga", 1.0, 0.3333, 0.1658], ["N", 0.0, 0.5, 0.1794], ["N", 0.1667, 0.8333, 0.1794], ["N", 0.0, 0.0, 0.1794], ["N", 0.1667, 0.3333, 0.1794], ["N", 0.3333, 0.6667, 0.1794], ["N", 0.3333, 0.1667, 0.1794], ["N", 0.5, 0.5, 0.1794], ["N", 0.6667, 0.8333, 0.1794], ["N", 0.5, 0.0, 0.1794], ["N", 0.6667, 0.3333, 0.1794], ["N", 0.8333, 0.6667, 0.1794], ["N", 0.8333, 0.1667, 0.1794], ["Ga", 0.0, 0.5, 0.221], ["Ga", 0.1667, 0.8333, 0.221], ["Ga", 0.0, 0.0, 0.221], ["Ga", 0.1667, 0.3333, 0.221], ["Ga", 0.3333, 0.6667, 0.221], ["Ga", 0.3333, 0.1667, 0.221], ["Ga", 0.5, 0.5, 0.221], ["Ga", 0.6667, 0.8333, 0.221], ["Ga", 0.5, 0.0, 0.221], ["Ga", 0.6667, 0.3333, 0.221], ["Ga", 0.8333, 0.6667, 0.221], ["Ga", 0.8333, 0.1667, 0.221], ["N", 0.1667, 0.6667, 0.2347], ["N", 0.3333, 1.0, 0.2347], ["N", 0.1667, 0.1667, 0.2347], ["N", 0.3333, 0.5, 0.2347], ["N", 0.5, 0.8333, 0.2347], ["N", 0.5, 0.3333, 0.2347], ["N", 0.6667, 0.6667, 0.2347], ["N", 0.8333, 1.0, 0.2347], ["N", 0.6667, 0.1667, 0.2347], ["N", 0.8333, 0.5, 0.2347], ["N", 0.0, 0.8333, 0.2347], ["N", 1.0, 0.3333, 0.2347], ["H", 0.3333, 1.0, 0.2564], ["H", 0.1667, 0.1667, 0.2564], ["H", 0.3333, 0.5, 0.2564], ["H", 0.5, 0.8333, 0.2564], ["H", 0.6667, 0.6667, 0.2564], ["H", 0.6667, 0.1667, 0.2564], ["H", 0.8333, 0.5, 0.2564], ["H", 0.0, 0.8333, 0.2564], ["H", 1.0, 0.3333, 0.2564], ["O", 0.1972, 0.6699, 0.6908], ["Sc", 0.5844, 0.1725, 0.8748], ["Sr", 0.2569, 0.4403, 0.8723], ["O", 0.6772, 0.343, 0.6359], ["Sc", 0.3023, 0.4853, 0.9443], ["O", 0.9023, 0.1151, 0.8441], ["O", 0.8273, 0.6434, 0.9591], ["Sc", 0.4033, 0.624, 0.7949], ["O", 0.6464, 0.8104, 0.6344], ["O", 0.0088, 0.3423, 0.6835], ["O", 0.1758, 0.1965, 0.6892], ["O", 0.5189, 0.3406, 0.6859], ["Sc", 0.8432, 0.2307, 0.8206], ["O", 0.1533, 0.3174, 0.9628], ["Sc", 0.8825, 0.4873, 0.8781], ["O", 0.8248, 0.4971, 0.6823], ["O", 0.5233, 0.8457, 0.8089], ["Sc", 0.1116, 0.535, 0.8194], ["Sr", 0.7463, 0.0451, 0.7433], ["O", 0.1767, 0.3333, 0.6383], ["O", 0.1881, 0.8212, 0.8537], ["O", 0.4884, 0.5252, 0.9598], ["Sc", 0.3291, 0.839, 0.6631], ["Sc", 0.8636, 0.1982, 0.8872], ["O", 0.7745, 0.2865, 0.8546], ["O", 0.5873, 0.6306, 0.8064], ["Sr", 0.6892, 0.9986, 0.6643], ["Sc", 0.8556, 0.3525, 0.658], ["O", 0.254, 0.713, 0.8025], ["O", 0.9918, 0.8498, 0.6974], ["O", 0.9055, 0.8299, 0.8021], ["Sc", 0.6746, 0.162, 0.9382], ["Sr", 0.3942, 0.7424, 0.7267], ["O", 0.7329, 0.4955, 0.8994], ["O", 0.0079, 0.136, 0.7495], ["O", 0.6822, 0.8014, 0.7465], ["Sc", 0.5001, 0.668, 0.6593], ["O", 0.0156, 0.6314, 0.9097], ["O", 0.8333, 0.3259, 0.9116], ["O", 0.3672, 0.0139, 0.6867], ["O", 0.8429, 0.6799, 0.636], ["Sc", 0.2946, 0.0482, 0.8656], ["O", 0.6754, 0.0513, 0.8977], ["O", 0.0186, 0.4972, 0.6362], ["O", 0.1536, 0.0465, 0.8384], ["O", 0.2953, 0.8436, 0.913], ["O", 0.3417, 0.5408, 0.7558], ["Sc", 0.6983, 0.349, 0.7104], ["Sc", 0.766, 0.3611, 0.7722], ["O", 0.3419, 0.4991, 0.6846], ["Sc", 0.5016, 0.1684, 0.6591], ["O", 0.8968, 0.8532, 0.8676], ["O", 0.1712, 0.0385, 0.8998], ["Sc", 0.9957, 0.795, 0.8387], ["Sc", 0.6843, 0.521, 0.6582], ["Sr", 0.0881, 0.3728, 0.7355], ["O", 0.1676, 0.8421, 0.9609], ["O", 0.4931, 0.0002, 0.9592], ["Sr", 0.6328, 0.4696, 0.8368], ["Sc", 0.1749, 0.5122, 0.6638], ["O", 0.3172, 0.1648, 0.9582], ["Sc", 0.0064, 0.8474, 0.654], ["Sc", 0.0728, 0.0525, 0.7177], ["O", 0.7934, 0.1237, 0.9613], ["Sc", 0.0146, 0.1752, 0.6631], ["O", 0.6786, 0.3292, 0.96], ["Sc", 0.747, 0.679, 0.7772], ["Sc", 0.1478, 0.1732, 0.9341], ["O", 0.3893, 0.7147, 0.8685], ["Sc", 0.4022, 0.0851, 0.7264], ["Sr", 0.4959, 0.8214, 0.9203], ["O", 0.0053, 0.5128, 0.9628], ["O", 0.7813, 0.631, 0.7366], ["Sr", 0.9951, 0.6461, 0.7165], ["O", 0.5039, 0.4972, 0.6367], ["O", 0.0716, 0.4961, 0.8617], ["O", 0.4741, 0.9726, 0.7433], ["O", 0.0204, 0.1754, 0.8998], ["O", 0.873, 0.01, 0.6976], ["O", 0.3574, 0.1917, 0.6366], ["Sc", 0.1937, 0.6861, 0.8851], ["O", 0.5687, 0.2707, 0.7445], ["O", 0.1685, 0.8396, 0.6376], ["Sr", 0.5159, 0.3687, 0.9265], ["O", 0.2542, 0.475, 0.8193], ["O", 0.8891, 0.5961, 0.8433], ["O", 0.4869, 0.8151, 0.6823], ["O", 0.3363, 0.678, 0.963], ["O", 0.8619, 0.1887, 0.6363], ["O", 0.6802, 0.201, 0.6851], ["Sr", 0.7153, 0.8551, 0.8335], ["Sc", 0.3328, 0.0077, 0.938], ["O", 0.6445, 0.6476, 0.6856], ["O", 0.0011, 0.0103, 0.6374], ["Sr", 0.4932, 0.4815, 0.7261], ["O", 0.2403, 0.5755, 0.9141], ["O", 0.4943, 0.1423, 0.9125], ["O", 0.4612, 0.2517, 0.8616], ["O", 0.3042, 0.357, 0.9147], ["O", 0.008, 0.0051, 0.9576], ["O", 0.328, 0.6678, 0.6371], ["Sr", 0.0975, 0.0678, 0.7883], ["Sc", 0.7821, 0.7858, 0.7118], ["O", 0.7099, 0.1635, 0.7888], ["Sc", 0.8434, 0.4912, 0.9386], ["Sc", 0.1684, 0.6738, 0.944], ["Sc", 0.3769, 0.8217, 0.8374], ["O", 0.4915, 0.0033, 0.6367], ["O", 0.9537, 0.395, 0.7959], ["Sr", 0.4664, 0.0198, 0.791], ["Sr", 0.9528, 0.8186, 0.9236], ["Sc", 0.3397, 0.3328, 0.6621], ["O", 0.2211, 0.047, 0.7453], ["Sc", 0.0288, 0.0544, 0.8692], ["O", 0.7273, 0.4942, 0.7901], ["O", 0.8687, 0.3938, 0.7361], ["O", 0.461, 0.0242, 0.8471]]}, "structure_after_r2scan": {"lattice_angstrom": [[9.567, 5.524, 0.0], [-9.567, 5.524, 0.0], [0.0, 0.0, 46.998]], "sites_fractional": [["Ga", 0.0054, 0.503, 0.597], ["Ga", 0.1701, 0.8354, 0.5976], ["Ga", 0.0011, 0.0036, 0.5973], ["Ga", 0.1692, 0.3346, 0.5978], ["Ga", 0.3347, 0.6686, 0.5971], ["Ga", 0.3359, 0.1687, 0.5976], ["Ga", 0.502, 0.4998, 0.5967], ["Ga", 0.6664, 0.8308, 0.5966], ["Ga", 0.5007, 0.9998, 0.5971], ["Ga", 0.6693, 0.3351, 0.596], ["Ga", 0.8354, 0.6684, 0.5963], ["Ga", 0.8384, 0.1694, 0.5968], ["N", 0.1695, 0.6699, 0.5833], ["N", 0.3348, 0.0021, 0.5836], ["N", 0.1691, 0.1686, 0.5839], ["N", 0.3351, 0.5012, 0.5839], ["N", 0.5002, 0.8341, 0.5831], ["N", 0.5023, 0.3342, 0.583], ["N", 0.668, 0.6651, 0.5827], ["N", 0.8339, 0.0004, 0.5836], ["N", 0.6694, 0.1671, 0.5838], ["N", 0.8376, 0.5021, 0.5834], ["N", 0.0031, 0.8368, 0.584], ["N", 0.0046, 0.3354, 0.5831], ["Ga", 0.1671, 0.6673, 0.5419], ["Ga", 0.3335, 0.0003, 0.5421], ["Ga", 0.1672, 0.1671, 0.5422], ["Ga", 0.3334, 0.5001, 0.5421], ["Ga", 0.4998, 0.8335, 0.5418], ["Ga", 0.5001, 0.3334, 0.5417], ["Ga", 0.6667, 0.6663, 0.5416], ["Ga", 0.8334, 0.0, 0.542], ["Ga", 0.6669, 0.1664, 0.542], ["Ga", 0.8341, 0.5004, 0.5418], ["Ga", 0.0008, 0.8341, 0.5421], ["Ga", 0.0009, 0.3337, 0.5418], ["N", 0.0, 0.5, 0.5281], ["N", 0.1667, 0.8333, 0.5281], ["N", 0.0, 0.0, 0.5281], ["N", 0.1667, 0.3333, 0.5281], ["N", 0.3333, 0.6667, 0.5281], ["N", 0.3333, 0.1667, 0.5281], ["N", 0.5, 0.5, 0.5281], ["N", 0.6667, 0.8333, 0.5281], ["N", 0.5, 0.0, 0.5281], ["N", 0.6667, 0.3333, 0.5281], ["N", 0.8333, 0.6667, 0.5281], ["N", 0.8333, 0.1667, 0.5281], ["Ga", 0.0, 0.5, 0.4865], ["Ga", 0.1667, 0.8333, 0.4865], ["Ga", 0.0, 0.0, 0.4865], ["Ga", 0.1667, 0.3333, 0.4865], ["Ga", 0.3333, 0.6667, 0.4865], ["Ga", 0.3333, 0.1667, 0.4865], ["Ga", 0.5, 0.5, 0.4865], ["Ga", 0.6667, 0.8333, 0.4865], ["Ga", 0.5, 0.0, 0.4865], ["Ga", 0.6667, 0.3333, 0.4865], ["Ga", 0.8333, 0.6667, 0.4865], ["Ga", 0.8333, 0.1667, 0.4865], ["N", 0.1667, 0.6667, 0.4728], ["N", 0.3333, 1.0, 0.4728], ["N", 0.1667, 0.1667, 0.4728], ["N", 0.3333, 0.5, 0.4728], ["N", 0.5, 0.8333, 0.4728], ["N", 0.5, 0.3333, 0.4728], ["N", 0.6667, 0.6667, 0.4728], ["N", 0.8333, 1.0, 0.4728], ["N", 0.6667, 0.1667, 0.4728], ["N", 0.8333, 0.5, 0.4728], ["N", 0.0, 0.8333, 0.4728], ["N", 1.0, 0.3333, 0.4728], ["Ga", 0.1667, 0.6667, 0.4312], ["Ga", 0.3333, 1.0, 0.4312], ["Ga", 0.1667, 0.1667, 0.4312], ["Ga", 0.3333, 0.5, 0.4312], ["Ga", 0.5, 0.8333, 0.4312], ["Ga", 0.5, 0.3333, 0.4312], ["Ga", 0.6667, 0.6667, 0.4312], ["Ga", 0.8333, 1.0, 0.4312], ["Ga", 0.6667, 0.1667, 0.4312], ["Ga", 0.8333, 0.5, 0.4312], ["Ga", 0.0, 0.8333, 0.4312], ["Ga", 1.0, 0.3333, 0.4312], ["N", 0.0, 0.5, 0.4176], ["N", 0.1667, 0.8333, 0.4176], ["N", 0.0, 0.0, 0.4176], ["N", 0.1667, 0.3333, 0.4176], ["N", 0.3333, 0.6667, 0.4176], ["N", 0.3333, 0.1667, 0.4176], ["N", 0.5, 0.5, 0.4176], ["N", 0.6667, 0.8333, 0.4176], ["N", 0.5, 0.0, 0.4176], ["N", 0.6667, 0.3333, 0.4176], ["N", 0.8333, 0.6667, 0.4176], ["N", 0.8333, 0.1667, 0.4176], ["Ga", 0.0, 0.5, 0.3759], ["Ga", 0.1667, 0.8333, 0.3759], ["Ga", 0.0, 0.0, 0.3759], ["Ga", 0.1667, 0.3333, 0.3759], ["Ga", 0.3333, 0.6667, 0.3759], ["Ga", 0.3333, 0.1667, 0.3759], ["Ga", 0.5, 0.5, 0.3759], ["Ga", 0.6667, 0.8333, 0.3759], ["Ga", 0.5, 0.0, 0.3759], ["Ga", 0.6667, 0.3333, 0.3759], ["Ga", 0.8333, 0.6667, 0.3759], ["Ga", 0.8333, 0.1667, 0.3759], ["N", 0.1667, 0.6667, 0.3623], ["N", 0.3333, 1.0, 0.3623], ["N", 0.1667, 0.1667, 0.3623], ["N", 0.3333, 0.5, 0.3623], ["N", 0.5, 0.8333, 0.3623], ["N", 0.5, 0.3333, 0.3623], ["N", 0.6667, 0.6667, 0.3623], ["N", 0.8333, 1.0, 0.3623], ["N", 0.6667, 0.1667, 0.3623], ["N", 0.8333, 0.5, 0.3623], ["N", 0.0, 0.8333, 0.3623], ["N", 1.0, 0.3333, 0.3623], ["H", 0.3333, 1.0, 0.3406], ["H", 0.1667, 0.1667, 0.3406], ["H", 0.3333, 0.5, 0.3406], ["H", 0.5, 0.8333, 0.3406], ["H", 0.6667, 0.6667, 0.3406], ["H", 0.6667, 0.1667, 0.3406], ["H", 0.8333, 0.5, 0.3406], ["H", 0.0, 0.8333, 0.3406], ["H", 1.0, 0.3333, 0.3406], ["Ga", 0.9977, 0.4977, 0.0016], ["Ga", 0.1634, 0.8348, 0.0004], ["Ga", 0.0003, 0.9987, 0.9965], ["Ga", 0.1595, 0.3272, 0.0015], ["Ga", 0.3325, 0.6674, 0.0018], ["Ga", 0.329, 0.1673, 0.9979], ["Ga", 0.4974, 0.5024, 0.9983], ["Ga", 0.6687, 0.8346, 0.007], ["Ga", 0.4988, 0.0004, 0.9989], ["Ga", 0.6655, 0.3312, 0.9998], ["Ga", 0.8331, 0.6633, 0.998], ["Ga", 0.829, 0.1622, 0.9985], ["N", 0.1655, 0.6683, 0.0143], ["N", 0.3329, 0.0019, 0.0129], ["N", 0.1635, 0.1622, 0.0136], ["N", 0.3296, 0.4981, 0.0139], ["N", 0.5011, 0.8355, 0.0139], ["N", 0.498, 0.3343, 0.012], ["N", 0.6666, 0.6654, 0.0131], ["N", 0.837, 0.0001, 0.0136], ["N", 0.6635, 0.1644, 0.0137], ["N", 0.8301, 0.498, 0.014], ["N", 0.9955, 0.832, 0.0128], ["N", 0.9936, 0.3285, 0.0139], ["Ga", 0.166, 0.6672, 0.0555], ["Ga", 0.3334, 0.0009, 0.0545], ["Ga", 0.1664, 0.1653, 0.0548], ["Ga", 0.3329, 0.4992, 0.0552], ["Ga", 0.4989, 0.8343, 0.056], ["Ga", 0.4993, 0.3328, 0.0541], ["Ga", 0.667, 0.6644, 0.0554], ["Ga", 0.8367, 0.0025, 0.0554], ["Ga", 0.6664, 0.1666, 0.0548], ["Ga", 0.8326, 0.4997, 0.0551], ["Ga", 0.999, 0.8335, 0.0544], ["Ga", 0.9989, 0.3325, 0.0552], ["N", 0.0, 0.5, 0.0689], ["N", 0.1667, 0.8333, 0.0689], ["N", 0.0, 0.0, 0.0689], ["N", 0.1667, 0.3333, 0.0689], ["N", 0.3333, 0.6667, 0.0689], ["N", 0.3333, 0.1667, 0.0689], ["N", 0.5, 0.5, 0.0689], ["N", 0.6667, 0.8333, 0.0689], ["N", 0.5, 0.0, 0.0689], ["N", 0.6667, 0.3333, 0.0689], ["N", 0.8333, 0.6667, 0.0689], ["N", 0.8333, 0.1667, 0.0689], ["Ga", 0.0, 0.5, 0.1105], ["Ga", 0.1667, 0.8333, 0.1105], ["Ga", 0.0, 0.0, 0.1105], ["Ga", 0.1667, 0.3333, 0.1105], ["Ga", 0.3333, 0.6667, 0.1105], ["Ga", 0.3333, 0.1667, 0.1105], ["Ga", 0.5, 0.5, 0.1105], ["Ga", 0.6667, 0.8333, 0.1105], ["Ga", 0.5, 0.0, 0.1105], ["Ga", 0.6667, 0.3333, 0.1105], ["Ga", 0.8333, 0.6667, 0.1105], ["Ga", 0.8333, 0.1667, 0.1105], ["N", 0.1667, 0.6667, 0.1241], ["N", 0.3333, 1.0, 0.1241], ["N", 0.1667, 0.1667, 0.1241], ["N", 0.3333, 0.5, 0.1241], ["N", 0.5, 0.8333, 0.1241], ["N", 0.5, 0.3333, 0.1241], ["N", 0.6667, 0.6667, 0.1241], ["N", 0.8333, 1.0, 0.1241], ["N", 0.6667, 0.1667, 0.1241], ["N", 0.8333, 0.5, 0.1241], ["N", 0.0, 0.8333, 0.1241], ["N", 1.0, 0.3333, 0.1241], ["Ga", 0.1667, 0.6667, 0.1658], ["Ga", 0.3333, 1.0, 0.1658], ["Ga", 0.1667, 0.1667, 0.1658], ["Ga", 0.3333, 0.5, 0.1658], ["Ga", 0.5, 0.8333, 0.1658], ["Ga", 0.5, 0.3333, 0.1658], ["Ga", 0.6667, 0.6667, 0.1658], ["Ga", 0.8333, 1.0, 0.1658], ["Ga", 0.6667, 0.1667, 0.1658], ["Ga", 0.8333, 0.5, 0.1658], ["Ga", 0.0, 0.8333, 0.1658], ["Ga", 1.0, 0.3333, 0.1658], ["N", 0.0, 0.5, 0.1794], ["N", 0.1667, 0.8333, 0.1794], ["N", 0.0, 0.0, 0.1794], ["N", 0.1667, 0.3333, 0.1794], ["N", 0.3333, 0.6667, 0.1794], ["N", 0.3333, 0.1667, 0.1794], ["N", 0.5, 0.5, 0.1794], ["N", 0.6667, 0.8333, 0.1794], ["N", 0.5, 0.0, 0.1794], ["N", 0.6667, 0.3333, 0.1794], ["N", 0.8333, 0.6667, 0.1794], ["N", 0.8333, 0.1667, 0.1794], ["Ga", 0.0, 0.5, 0.221], ["Ga", 0.1667, 0.8333, 0.221], ["Ga", 0.0, 0.0, 0.221], ["Ga", 0.1667, 0.3333, 0.221], ["Ga", 0.3333, 0.6667, 0.221], ["Ga", 0.3333, 0.1667, 0.221], ["Ga", 0.5, 0.5, 0.221], ["Ga", 0.6667, 0.8333, 0.221], ["Ga", 0.5, 0.0, 0.221], ["Ga", 0.6667, 0.3333, 0.221], ["Ga", 0.8333, 0.6667, 0.221], ["Ga", 0.8333, 0.1667, 0.221], ["N", 0.1667, 0.6667, 0.2347], ["N", 0.3333, 1.0, 0.2347], ["N", 0.1667, 0.1667, 0.2347], ["N", 0.3333, 0.5, 0.2347], ["N", 0.5, 0.8333, 0.2347], ["N", 0.5, 0.3333, 0.2347], ["N", 0.6667, 0.6667, 0.2347], ["N", 0.8333, 1.0, 0.2347], ["N", 0.6667, 0.1667, 0.2347], ["N", 0.8333, 0.5, 0.2347], ["N", 0.0, 0.8333, 0.2347], ["N", 1.0, 0.3333, 0.2347], ["H", 0.3333, 1.0, 0.2564], ["H", 0.1667, 0.1667, 0.2564], ["H", 0.3333, 0.5, 0.2564], ["H", 0.5, 0.8333, 0.2564], ["H", 0.6667, 0.6667, 0.2564], ["H", 0.6667, 0.1667, 0.2564], ["H", 0.8333, 0.5, 0.2564], ["H", 0.0, 0.8333, 0.2564], ["H", 1.0, 0.3333, 0.2564], ["O", 0.1955, 0.6664, 0.6904], ["Sc", 0.5772, 0.1633, 0.8744], ["Sr", 0.2485, 0.4329, 0.873], ["O", 0.6763, 0.3409, 0.6357], ["Sc", 0.3028, 0.4847, 0.9443], ["O", 0.8958, 0.1099, 0.8445], ["O", 0.827, 0.6422, 0.9594], ["Sc", 0.3989, 0.6162, 0.7948], ["O", 0.6459, 0.8092, 0.6345], ["O", 0.0072, 0.3385, 0.6826], ["O", 0.1732, 0.1953, 0.6894], ["O", 0.5183, 0.3381, 0.6855], ["Sc", 0.8358, 0.2237, 0.821], ["O", 0.153, 0.3168, 0.9626], ["Sc", 0.8733, 0.4824, 0.8783], ["O", 0.8247, 0.4945, 0.6824], ["O", 0.5179, 0.8377, 0.8091], ["Sc", 0.1091, 0.5263, 0.8193], ["Sr", 0.7477, 0.0413, 0.7426], ["O", 0.1763, 0.3308, 0.6381], ["O", 0.1797, 0.8102, 0.8528], ["O", 0.4874, 0.5219, 0.9601], ["Sc", 0.3275, 0.836, 0.6632], ["Sc", 0.86, 0.1954, 0.8869], ["O", 0.7672, 0.2809, 0.8549], ["O", 0.5836, 0.6247, 0.8059], ["Sr", 0.6872, 0.996, 0.6649], ["Sc", 0.8544, 0.3497, 0.6578], ["O", 0.2489, 0.702, 0.8013], ["O", 0.9898, 0.8438, 0.6974], ["O", 0.9011, 0.8228, 0.8019], ["Sc", 0.6717, 0.1573, 0.9382], ["Sr", 0.3931, 0.7332, 0.7264], ["O", 0.7305, 0.4956, 0.9011], ["O", 0.0076, 0.129, 0.7491], ["O", 0.6806, 0.796, 0.7461], ["Sc", 0.4995, 0.6653, 0.6593], ["O", 0.0116, 0.6259, 0.9098], ["O", 0.828, 0.3216, 0.9117], ["O", 0.3659, 0.0113, 0.6862], ["O", 0.8407, 0.6765, 0.6359], ["Sc", 0.2874, 0.0383, 0.8655], ["O", 0.6729, 0.0463, 0.8978], ["O", 0.017, 0.4944, 0.6358], ["O", 0.1456, 0.0365, 0.8385], ["O", 0.2885, 0.8407, 0.9122], ["O", 0.3408, 0.531, 0.7556], ["Sc", 0.6999, 0.346, 0.7105], ["Sc", 0.7659, 0.3552, 0.7721], ["O", 0.3394, 0.4963, 0.6846], ["Sc", 0.5005, 0.1657, 0.6589], ["O", 0.8913, 0.8508, 0.8682], ["O", 0.1662, 0.0355, 0.8995], ["Sc", 0.9877, 0.7894, 0.839], ["Sc", 0.6828, 0.5171, 0.6584], ["Sr", 0.0937, 0.3653, 0.733], ["O", 0.1664, 0.8387, 0.961], ["O", 0.4901, 0.9974, 0.9593], ["Sr", 0.6204, 0.4588, 0.8355], ["Sc", 0.1737, 0.5095, 0.6633], ["O", 0.3151, 0.1616, 0.9582], ["Sc", 0.0045, 0.8426, 0.654], ["Sc", 0.0711, 0.0463, 0.7171], ["O", 0.7906, 0.119, 0.9615], ["Sc", 0.0137, 0.1719, 0.6624], ["O", 0.6764, 0.3246, 0.9602], ["Sc", 0.7433, 0.6723, 0.7771], ["Sc", 0.1447, 0.1717, 0.9338], ["O", 0.384, 0.7083, 0.8682], ["Sc", 0.4021, 0.0788, 0.7262], ["Sr", 0.4891, 0.8175, 0.9178], ["O", 0.0043, 0.5099, 0.9628], ["O", 0.7787, 0.624, 0.7363], ["Sr", 0.9958, 0.6425, 0.7172], ["O", 0.5023, 0.495, 0.6366], ["O", 0.0633, 0.4911, 0.8615], ["O", 0.4709, 0.9632, 0.7427], ["O", 0.0232, 0.1806, 0.8989], ["O", 0.8721, 0.0054, 0.6974], ["O", 0.356, 0.1897, 0.6366], ["Sc", 0.1858, 0.6794, 0.8847], ["O", 0.5677, 0.2638, 0.7441], ["O", 0.1668, 0.8359, 0.6375], ["Sr", 0.5126, 0.3628, 0.927], ["O", 0.2523, 0.468, 0.8198], ["O", 0.8716, 0.5919, 0.8445], ["O", 0.4851, 0.8117, 0.6822], ["O", 0.3336, 0.675, 0.9629], ["O", 0.8594, 0.184, 0.6362], ["O", 0.6794, 0.199, 0.6848], ["Sr", 0.71, 0.8471, 0.8335], ["Sc", 0.3303, 0.004, 0.9382], ["O", 0.6418, 0.6426, 0.6857], ["O", 0.0014, 0.0067, 0.6372], ["Sr", 0.4952, 0.4759, 0.7265], ["O", 0.238, 0.5731, 0.9139], ["O", 0.4909, 0.1369, 0.9124], ["O", 0.4534, 0.2409, 0.8611], ["O", 0.3039, 0.3552, 0.9148], ["O", 0.0065, 0.0029, 0.9575], ["O", 0.3273, 0.6648, 0.6369], ["Sr", 0.0965, 0.0582, 0.7877], ["Sc", 0.7807, 0.7799, 0.7118], ["O", 0.7061, 0.1572, 0.7885], ["Sc", 0.84, 0.4879, 0.939], ["Sc", 0.1656, 0.6701, 0.9437], ["Sc", 0.3701, 0.8129, 0.8369], ["O", 0.4907, 0.0005, 0.6366], ["O", 0.9462, 0.3891, 0.7969], ["Sr", 0.4648, 0.0124, 0.7903], ["Sr", 0.9525, 0.8152, 0.9235], ["Sc", 0.3386, 0.3301, 0.6624], ["O", 0.2202, 0.0412, 0.7445], ["Sc", 0.0247, 0.0513, 0.8691], ["O", 0.72, 0.4852, 0.7895], ["O", 0.8699, 0.3879, 0.7359], ["O", 0.4541, 0.0142, 0.8469]]}, "definitions": "The barrier for holes is the channel's valence edge less the insulator's, and that for electrons is the insulator's conduction edge less the channel's. By our own rule, the glass's valence edge passes over one filled level for every 20 anions, which in oxides usually puts it 0.2 to 0.7 eV under the highest, and with nitrogen can put it further. Its conduction edge passes over up to as many empty levels that are spread over fewer than ten atoms.", "run_times": ["r²SCAN and HSE06 on the channel's crystal (4 atoms): 11 s on 16 vCPUs (Intel Xeon).", "melt, quench and vibrations of the glass with PET-MAD, 6 runs (101 atoms): 1,914 to 1,982 s each on 4 vCPUs (AMD EPYC).", "r²SCAN relaxation of the glass in the DFT code, 6 runs (101 atoms): 205 to 1,225 s each on 16 vCPUs (Intel Xeon).", "levels of the glass in the DFT code, once with HSE06 and twice with dielectric-dependent PBE0, 6 runs (101 atoms): 352 to 1,289 s each on 16 vCPUs (Intel Xeon).", "melt and quench of the insulator on the channel with PET-MAD, 10 runs (285 atoms): 1,134 to 2,320 s each on 16 vCPUs (AMD EPYC).", "r²SCAN relaxation of the stack in the DFT code, 10 runs (375 atoms): 450 to 1,058 s each on 16 vCPUs (Intel Xeon)."]}